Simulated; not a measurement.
{"series": "insertion in a surface bond, as the crystal changes (reaction: GaCl(g) + NH₂* → NH(GaHCl)*; face: (0001); cover of the other sites: H; other atom's group: H)", "what_changes": "the crystal", "about": "These values are gathered from the members' own records, and the series may have further members that aren't given here. A pair of members is compared in the methods that have both. The methods disagree on it if two put it in opposite orders, each by more than any stated margin, and it's otherwise too close to tell if one is within that margin. Signs are counted likewise. A percentage is null where the mean size is within the margin. Agreement between methods doesn't show that they're right.", "quantities": [{"quantity": "the barrier from the lowest earlier minimum on the surface to the saddle, in eV", "methods_and_checks": ["Plane-wave PAW DFT on slabs in the DFT code, with no zero-point terms. A learned potential proposed the structures, r²SCAN+rVV10 converged them, and any other method is a single point on those. This sort of step hasn't been checked against measurements. Where 17 of our saddles' energies from the gas were set against experiments, mostly for small molecules on silicon and metals, r²SCAN+rVV10 was off by 0.38 eV on average (70% of their mean size), and too low in 16. On the same structures the error was 0.30 eV (55%) in rev-vdW-DF2, 0.28 eV (51%) in RPBE. RPBE has no dispersion term, so can put a state that dispersion binds, as it does a large adsorbed molecule, far too high. The methods' agreement is therefore also counted without it."], "members": [{"member": "AlN, at a surface Al atom, with one top atom in four uncovered", "note": "Its own record lists a doubt.", "r²SCAN+rVV10": 2.4, "HSE06-D3(BJ)": 2.67, "rev-vdW-DF2": 2.48, "RPBE": 2.51, "ωB97M-V": 2.84}, {"member": "GaN, at a surface Ga atom, with one top atom in four uncovered", "note": "Its own record lists a doubt.", "r²SCAN+rVV10": 2.95, "HSE06-D3(BJ)": 3.07, "rev-vdW-DF2": 2.87, "RPBE": 2.87, "ωB97M-V": 3.27}, {"member": "InN, at a surface In atom, with one top atom in four uncovered", "note": "Other bonds changed too, so its value isn't this step's."}], "agreement": {"margin": 0.03, "all methods but RPBE": {"on_each_member's_sign": {"agree": 2, "disagree": 0}, "on_each_pair's_order": {"agree": 1, "disagree": 0}}, "all methods": {"on_each_member's_sign": {"agree": 2, "disagree": 0}, "on_each_pair's_order": {"agree": 1, "disagree": 0}}, "HSE06-D3(BJ) against r²SCAN+rVV10": {"on_each_member's_sign": {"agree": 2, "disagree": 0}, "on_each_pair's_order": {"agree": 1, "disagree": 0}, "mean_difference": 0.195, "mean_absolute_difference_as_percent_of_the_mean_size": 7.3, "mean_absolute_difference_in_changes_between_members_as_percent_of_their_mean_size": 27.3}, "rev-vdW-DF2 against r²SCAN+rVV10": {"on_each_member's_sign": {"agree": 2, "disagree": 0}, "on_each_pair's_order": {"agree": 1, "disagree": 0}, "mean_difference": 0.0, "mean_absolute_difference_as_percent_of_the_mean_size": 3.0, "mean_absolute_difference_in_changes_between_members_as_percent_of_their_mean_size": 29.1}, "ωB97M-V against r²SCAN+rVV10": {"on_each_member's_sign": {"agree": 2, "disagree": 0}, "on_each_pair's_order": {"agree": 1, "disagree": 0}, "mean_difference": 0.38, "mean_absolute_difference_as_percent_of_the_mean_size": 14.2, "mean_absolute_difference_in_changes_between_members_as_percent_of_their_mean_size": 21.8}, "RPBE against r²SCAN+rVV10": {"on_each_member's_sign": {"agree": 2, "disagree": 0}, "on_each_pair's_order": {"agree": 1, "disagree": 0}, "mean_difference": 0.015, "mean_absolute_difference_as_percent_of_the_mean_size": 3.6, "mean_absolute_difference_in_changes_between_members_as_percent_of_their_mean_size": 34.5}}}, {"quantity": "the largest rise on the whole way from the reactants to the products, any desorption included, in eV", "methods_and_checks": ["Plane-wave PAW DFT on slabs in the DFT code, with no zero-point terms. A learned potential proposed the structures, r²SCAN+rVV10 converged them, and any other method is a single point on those. This sort of step hasn't been checked against measurements. Where 17 of our saddles' energies from the gas were set against experiments, mostly for small molecules on silicon and metals, r²SCAN+rVV10 was off by 0.38 eV on average (70% of their mean size), and too low in 16. On the same structures the error was 0.30 eV (55%) in rev-vdW-DF2, 0.28 eV (51%) in RPBE. RPBE has no dispersion term, so can put a state that dispersion binds, as it does a large adsorbed molecule, far too high. The methods' agreement is therefore also counted without it."], "members": [{"member": "AlN, at a surface Al atom, with one top atom in four uncovered", "note": "Its own record lists a doubt.", "r²SCAN+rVV10": 2.4, "HSE06-D3(BJ)": 2.67, "rev-vdW-DF2": 2.48, "RPBE": 2.51, "ωB97M-V": 2.84}, {"member": "GaN, at a surface Ga atom, with one top atom in four uncovered", "note": "Its own record lists a doubt.", "r²SCAN+rVV10": 2.95, "HSE06-D3(BJ)": 3.07, "rev-vdW-DF2": 2.87, "RPBE": 2.87, "ωB97M-V": 3.27}, {"member": "InN, at a surface In atom, with one top atom in four uncovered", "note": "Other bonds changed too, so its value isn't this step's."}], "agreement": {"margin": 0.03, "all methods but RPBE": {"on_each_member's_sign": {"agree": 2, "disagree": 0}, "on_each_pair's_order": {"agree": 1, "disagree": 0}}, "all methods": {"on_each_member's_sign": {"agree": 2, "disagree": 0}, "on_each_pair's_order": {"agree": 1, "disagree": 0}}, "HSE06-D3(BJ) against r²SCAN+rVV10": {"on_each_member's_sign": {"agree": 2, "disagree": 0}, "on_each_pair's_order": {"agree": 1, "disagree": 0}, "mean_difference": 0.195, "mean_absolute_difference_as_percent_of_the_mean_size": 7.3, "mean_absolute_difference_in_changes_between_members_as_percent_of_their_mean_size": 27.3}, "rev-vdW-DF2 against r²SCAN+rVV10": {"on_each_member's_sign": {"agree": 2, "disagree": 0}, "on_each_pair's_order": {"agree": 1, "disagree": 0}, "mean_difference": 0.0, "mean_absolute_difference_as_percent_of_the_mean_size": 3.0, "mean_absolute_difference_in_changes_between_members_as_percent_of_their_mean_size": 29.1}, "ωB97M-V against r²SCAN+rVV10": {"on_each_member's_sign": {"agree": 2, "disagree": 0}, "on_each_pair's_order": {"agree": 1, "disagree": 0}, "mean_difference": 0.38, "mean_absolute_difference_as_percent_of_the_mean_size": 14.2, "mean_absolute_difference_in_changes_between_members_as_percent_of_their_mean_size": 21.8}, "RPBE against r²SCAN+rVV10": {"on_each_member's_sign": {"agree": 2, "disagree": 0}, "on_each_pair's_order": {"agree": 1, "disagree": 0}, "mean_difference": 0.015, "mean_absolute_difference_as_percent_of_the_mean_size": 3.6, "mean_absolute_difference_in_changes_between_members_as_percent_of_their_mean_size": 34.5}}}, {"quantity": "the saddle's energy from the gas, in eV", "methods_and_checks": ["Plane-wave PAW DFT on slabs in the DFT code, with no zero-point terms. A learned potential proposed the structures, r²SCAN+rVV10 converged them, and any other method is a single point on those. This sort of step hasn't been checked against measurements. Where 17 of our saddles' energies from the gas were set against experiments, mostly for small molecules on silicon and metals, r²SCAN+rVV10 was off by 0.38 eV on average (70% of their mean size), and too low in 16. On the same structures the error was 0.30 eV (55%) in rev-vdW-DF2, 0.28 eV (51%) in RPBE. RPBE has no dispersion term, so can put a state that dispersion binds, as it does a large adsorbed molecule, far too high. The methods' agreement is therefore also counted without it."], "members": [{"member": "AlN, at a surface Al atom, with one top atom in four uncovered", "note": "Its own record lists a doubt.", "r²SCAN+rVV10": 0.09, "HSE06-D3(BJ)": 0.22, "rev-vdW-DF2": 0.42, "RPBE": 1.17, "ωB97M-V": 0.67}, {"member": "GaN, at a surface Ga atom, with one top atom in four uncovered", "note": "Its own record lists a doubt.", "r²SCAN+rVV10": 0.76, "HSE06-D3(BJ)": 0.85, "rev-vdW-DF2": 1.19, "RPBE": 1.69, "ωB97M-V": 1.33}, {"member": "InN, at a surface In atom, with one top atom in four uncovered", "note": "Its own record lists a doubt.", "r²SCAN+rVV10": 0.9, "HSE06-D3(BJ)": 1.05, "rev-vdW-DF2": 1.19, "RPBE": 1.81}], "agreement": {"margin": 0.03, "all methods but RPBE": {"on_each_member's_sign": {"agree": 3, "disagree": 0}, "on_each_pair's_order": {"agree": 2, "disagree": 0, "too_close_to_tell": 1}}, "all methods": {"on_each_member's_sign": {"agree": 3, "disagree": 0}, "on_each_pair's_order": {"agree": 2, "disagree": 0, "too_close_to_tell": 1}}, "HSE06-D3(BJ) against r²SCAN+rVV10": {"on_each_member's_sign": {"agree": 3, "disagree": 0}, "on_each_pair's_order": {"agree": 3, "disagree": 0}, "mean_difference": 0.123, "mean_absolute_difference_as_percent_of_the_mean_size": 21.1, "mean_absolute_difference_in_changes_between_members_as_percent_of_their_mean_size": 7.4}, "rev-vdW-DF2 against r²SCAN+rVV10": {"on_each_member's_sign": {"agree": 3, "disagree": 0}, "on_each_pair's_order": {"agree": 2, "disagree": 0, "too_close_to_tell": 1}, "mean_difference": 0.35, "mean_absolute_difference_as_percent_of_the_mean_size": 60.0, "mean_absolute_difference_in_changes_between_members_as_percent_of_their_mean_size": 17.3}, "ωB97M-V against r²SCAN+rVV10": {"on_each_member's_sign": {"agree": 2, "disagree": 0}, "on_each_pair's_order": {"agree": 1, "disagree": 0}, "mean_difference": 0.575, "mean_absolute_difference_as_percent_of_the_mean_size": 135.3, "mean_absolute_difference_in_changes_between_members_as_percent_of_their_mean_size": 1.5}, "RPBE against r²SCAN+rVV10": {"on_each_member's_sign": {"agree": 3, "disagree": 0}, "on_each_pair's_order": {"agree": 3, "disagree": 0}, "mean_difference": 0.973, "mean_absolute_difference_as_percent_of_the_mean_size": 166.9, "mean_absolute_difference_in_changes_between_members_as_percent_of_their_mean_size": 21.0}}}, {"quantity": "the adsorption energy, in eV", "methods_and_checks": ["Plane-wave PAW DFT on slabs in the DFT code, with no zero-point terms. A learned potential proposed the structures, r²SCAN+rVV10 converged them, and any other method is a single point on those. This sort of step hasn't been checked against measurements. Where 17 of our saddles' energies from the gas were set against experiments, mostly for small molecules on silicon and metals, r²SCAN+rVV10 was off by 0.38 eV on average (70% of their mean size), and too low in 16. On the same structures the error was 0.30 eV (55%) in rev-vdW-DF2, 0.28 eV (51%) in RPBE. RPBE has no dispersion term, so can put a state that dispersion binds, as it does a large adsorbed molecule, far too high. The methods' agreement is therefore also counted without it."], "members": [{"member": "AlN, at a surface Al atom, with one top atom in four uncovered", "note": "Its own record lists a doubt.", "r²SCAN+rVV10": -2.31, "HSE06-D3(BJ)": -2.46, "rev-vdW-DF2": -2.06, "RPBE": -1.34, "ωB97M-V": -2.17}, {"member": "GaN, at a surface Ga atom, with one top atom in four uncovered", "note": "Its own record lists a doubt. In its adsorbed state a bond of the surface's own has already changed.", "r²SCAN+rVV10": -2.19, "HSE06-D3(BJ)": -2.22, "rev-vdW-DF2": -1.68, "RPBE": -1.18, "ωB97M-V": -1.94}], "agreement": {"margin": 0.03, "all methods but RPBE": {"on_each_member's_sign": {"agree": 2, "disagree": 0}, "on_each_pair's_order": {"agree": 1, "disagree": 0}}, "all methods": {"on_each_member's_sign": {"agree": 2, "disagree": 0}, "on_each_pair's_order": {"agree": 1, "disagree": 0}}, "HSE06-D3(BJ) against r²SCAN+rVV10": {"on_each_member's_sign": {"agree": 2, "disagree": 0}, "on_each_pair's_order": {"agree": 1, "disagree": 0}, "mean_difference": -0.09, "mean_absolute_difference_as_percent_of_the_mean_size": 4.0, "mean_absolute_difference_in_changes_between_members_as_percent_of_their_mean_size": 100.0}, "rev-vdW-DF2 against r²SCAN+rVV10": {"on_each_member's_sign": {"agree": 2, "disagree": 0}, "on_each_pair's_order": {"agree": 1, "disagree": 0}, "mean_difference": 0.38, "mean_absolute_difference_as_percent_of_the_mean_size": 16.9, "mean_absolute_difference_in_changes_between_members_as_percent_of_their_mean_size": 216.7}, "ωB97M-V against r²SCAN+rVV10": {"on_each_member's_sign": {"agree": 2, "disagree": 0}, "on_each_pair's_order": {"agree": 1, "disagree": 0}, "mean_difference": 0.195, "mean_absolute_difference_as_percent_of_the_mean_size": 8.7, "mean_absolute_difference_in_changes_between_members_as_percent_of_their_mean_size": 91.7}, "RPBE against r²SCAN+rVV10": {"on_each_member's_sign": {"agree": 2, "disagree": 0}, "on_each_pair's_order": {"agree": 1, "disagree": 0}, "mean_difference": 0.99, "mean_absolute_difference_as_percent_of_the_mean_size": 44.0, "mean_absolute_difference_in_changes_between_members_as_percent_of_their_mean_size": 33.3}}}, {"quantity": "the reaction energy, in eV", "methods_and_checks": ["Plane-wave PAW DFT on slabs in the DFT code, with no zero-point terms. A learned potential proposed the structures, r²SCAN+rVV10 converged them, and any other method is a single point on those. This sort of step hasn't been checked against measurements. Where 17 of our saddles' energies from the gas were set against experiments, mostly for small molecules on silicon and metals, r²SCAN+rVV10 was off by 0.38 eV on average (70% of their mean size), and too low in 16. On the same structures the error was 0.30 eV (55%) in rev-vdW-DF2, 0.28 eV (51%) in RPBE. RPBE has no dispersion term, so can put a state that dispersion binds, as it does a large adsorbed molecule, far too high. The methods' agreement is therefore also counted without it."], "members": [{"member": "AlN, at a surface Al atom, with one top atom in four uncovered", "note": "Other bonds changed too, so its value isn't this step's."}, {"member": "GaN, at a surface Ga atom, with one top atom in four uncovered", "note": "Its own record lists a doubt.", "r²SCAN+rVV10": -1.02, "HSE06-D3(BJ)": -0.97, "rev-vdW-DF2": -0.45, "RPBE": 0.03, "ωB97M-V": -0.67}, {"member": "InN, at a surface In atom, with one top atom in four uncovered", "note": "Its own record lists a doubt.", "r²SCAN+rVV10": -1.25, "HSE06-D3(BJ)": -1.23, "rev-vdW-DF2": -0.7, "RPBE": -0.13}], "agreement": {"margin": 0.03, "all methods but RPBE": {"on_each_member's_sign": {"agree": 2, "disagree": 0}, "on_each_pair's_order": {"agree": 1, "disagree": 0}}, "all methods": {"on_each_member's_sign": {"agree": 1, "disagree": 0, "too_close_to_tell": 1}, "on_each_pair's_order": {"agree": 1, "disagree": 0}}, "HSE06-D3(BJ) against r²SCAN+rVV10": {"on_each_member's_sign": {"agree": 2, "disagree": 0}, "on_each_pair's_order": {"agree": 1, "disagree": 0}, "mean_difference": 0.035, "mean_absolute_difference_as_percent_of_the_mean_size": 3.1, "mean_absolute_difference_in_changes_between_members_as_percent_of_their_mean_size": 13.0}, "rev-vdW-DF2 against r²SCAN+rVV10": {"on_each_member's_sign": {"agree": 2, "disagree": 0}, "on_each_pair's_order": {"agree": 1, "disagree": 0}, "mean_difference": 0.56, "mean_absolute_difference_as_percent_of_the_mean_size": 49.3, "mean_absolute_difference_in_changes_between_members_as_percent_of_their_mean_size": 8.7}, "RPBE against r²SCAN+rVV10": {"on_each_member's_sign": {"agree": 1, "disagree": 0, "too_close_to_tell": 1}, "on_each_pair's_order": {"agree": 1, "disagree": 0}, "mean_difference": 1.08, "mean_absolute_difference_as_percent_of_the_mean_size": 95.6, "mean_absolute_difference_in_changes_between_members_as_percent_of_their_mean_size": 30.4}}}]}